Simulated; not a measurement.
{"formula": "Cs6HF5", "space_group": "C2/m", "property": "refractive index and optical absorption", "method": {"name": "r²SCAN+rVV10 by independent particles, moved to HSE06's gap, without excitons, local fields, phonons or spin–orbit coupling", "program": "dft", "known_error": "In our tests on 54 crystals with direct gaps over 1.2 eV, it missed the refractive index measured below the gap by 3% on average, while Abbe numbers were about a quarter too high, and absorption near the edge was often only half the measured."}, "notes": ["The onsets rest on HSE06's gap, which is too narrow in such halides, and leave out excitons, which lower a real edge and so take back part of that error. In our tests on five, that gap lay from 1.5 eV under the measured edge of absorption to 0.3 above it.", "Coordinates of k are in the reciprocal axes of the conventional cell.", "The remaining notes are on the crystal's structure and ground state.", "The gap in r²SCAN+rVV10 is typically 20 to 30% too narrow, by our tests."], "values": {"refractive_index_at_long_wavelengths": 1.57, "electronic_permittivity": 2.47, "refractive_index_at_589_nm": 1.59, "birefringence_at_long_wavelengths": 0.0, "birefringence_at_589_nm": 0.0, "abbe_number": 50, "onset_of_direct_absorption_at_1_per_μm_eV": 5.21, "onset_above_band_gap_eV": 0.55, "onset_of_direct_absorption_at_10_per_μm_eV": 5.32, "direct_absorption_at_589_nm_per_μm": 0, "efficiency_of_an_ideal_solar_cell_0.5_μm_thick_by_direct_absorption_percent": 0.0}, "structure": {"cell": {"a": 7.337, "b": 12.713, "c": 7.336, "beta": 109.48}, "sites": [["Cs", "4i", 0.2555, 0, 0.7454], ["Cs", "8j", 0.2451, 0.3298, 0.7469], ["H", "2a", 0, 0, 0], ["F", "2d", 0, 0.5, 0.5], ["F", "4g", 0, 0.3327, 0], ["F", "4h", 0, 0.1645, 0.5]], "relaxed_in": "r²SCAN+rVV10", "starting_structure": "a calculated one from the Alexandria database"}, "ground_state": {"method": "r²SCAN+rVV10", "program": "dft", "energy_above_hull_meV_per_atom": 4, "magnetic_order": "none"}, "notes_on_the_results": {"notes": ["Every transition is moved up by 0.91 eV, which makes the least direct gap 4.71 eV, as in HSE06. The band gap in HSE06 is 4.65 eV, and without phonons nothing is absorbed between the two.", "The transition across r²SCAN+rVV10's least direct gap, at the zone-boundary point k = (0.5, 0.5, −0.5), is forbidden or nearly so: its Kane energy 2|p|²/m is under 0.01 eV. No transition at that point up to 3.0 eV higher has a mean Kane energy of 1 eV.", "Direct absorption that is under 1 per μm, but can still matter in a thick piece, begins at the least direct gap of 4.71 eV.", "The polarisations' onsets lie close together: their spread, from where one reaches 1 per μm to where all do, is 0.07 eV.", "Up to 12 eV, the mean ε₂, smoothed by 0.1 eV, has peaks of 0.96 at 5.5 eV, 1.5 at 8.4 eV, 1.6 at 10.1 eV and 1.9 at 10.9 eV."]}, "run_times": {"this_property": ["HSE06 single point with band energies (12 atoms, 3×3×3 k-mesh, bands at 7 k-points): 59 s on 16 vCPUs (Intel Xeon).", "r²SCAN+rVV10 single point with independent-particle optics (12 atoms, 60 k-points, 30-point k-mesh for the optics, 104 bands, k·p interpolation between the k-points): 65 s on 4 vCPUs (Intel Xeon).", "r²SCAN+rVV10 single point with independent-particle optics (12 atoms, 60 k-points, 1 k-point for the optics, 29 empty bands): 31 s on 4 vCPUs (Intel Xeon).", "Together these used 22 vCPU-minutes."]}}